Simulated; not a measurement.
{"material": "Fd-3m ZrW₂(110) on Cmcm NiB(010)", "family": "joints between two conductors", "design": {"substrate": "NiB", "film": "ZrW2", "fit": 1}, "method": "One abrupt interface between two stoichiometric slabs in vacuum, at 0 K, with the film strained to the substrate. Indices are on the axes of each space group's standard setting. Each crystal was relaxed beforehand in r²SCAN+rVV10 in VASP. The learned potential PET-MAD ranked its faces and endings, and with D3 chose the arrangement, and but for magnetic metals and some other magnets set the film's thinning and inner displacements and each slab's far face, which DFT holds as they are. r²SCAN+rVV10 in our DFT code (PAW, 480 eV, dipole correction) relaxed up to 6 Å on each side of the interface, and the same atoms of each slab alone, for up to three pairs of endings. The values are those of the pair with the highest work of separation less the cost of its two cuts, which is the potential's less what the bare slabs gain in DFT.", "check_against_measurements": {"summary": "The works were compared with published values for 30 pairs. The 6 pairs of solid elements, whose values rest on estimated surface energies, were 0.27 J/m² off (root mean square), but the 24 of a metal on a carbide, nitride or boride, mostly measured as liquid drops and then raised by 28% (the median by which the solid metals' calculated surface energies exceed their liquids' measured surface tensions), were 1.3 J/m² too high on average, and their differences hardly beat predicting none (1.15 against 1.26 J/m²). The work functions of 41 faces, nearly all of elements, were 0.31 eV off, and 0.11 eV too low on average. Works between other compounds, and the distance, are unchecked. About a fifth of the library was added after this comparison: most of its magnets, ordered alloys and semimetals, every crystal of over 24 atoms, and those with Pr, Nd or a noble gas.", "properties": {"work of separation": {"bar": "missed, with an error in a change of 1.18 J/m², against a bar of 0.45 and 1.44 for predicting no change", "least_change_taken_as_resolved": "1.45 J/m²"}, "contact potential": {"bar": "missed, with an error in a change of 0.41 eV, against a bar of 0.30 and 0.82 for predicting no change", "least_change_taken_as_resolved": "0.45 eV"}}}, "warnings": ["Nothing tests how far the two crystals would react in time, or whether this interface could be grown. Other faces, endings or oxygen contents can give very different values."], "caution": "Some of these results are doubtful; see the notes after them.", "substrate": {"formula": "NiB", "space_group": "Cmcm", "lattice_lengths_A": [2.908, 7.304, 2.959], "face": "(010)", "cells_in_the_ending": 1, "outer_planes_before_relaxing": "Ni, B at 0.6 Å, B at 1.6 Å, Ni at 2.1 Å", "on_the_relaxed_bare_face": "each element's outermost atom lies at a depth of 0.0 Å for Ni and 0.4 Å for B", "bare_work_function_eV": 5.16}, "film": {"formula": "ZrW2", "space_group": "Fd-3m", "lattice_lengths_A": [7.607, 7.607, 7.607], "face": "(110)", "cells_in_the_ending": 1, "outer_planes_before_relaxing": "W, Zr₂W₂ at 1.3 Å, W₂ at 2.7 Å (the cut goes through a plane of W₂, and leaves it partly filled, with W)", "on_the_relaxed_bare_face": "each element's outermost atom lies at a depth of 0.0 Å for W and 1.1 Å for Zr", "note": "The lattice lengths are the unstrained crystal's, and the bare levels the strained film's.", "bare_work_function_eV": 4.14}, "fit": "2 cells of ZrW₂(110) on 9 of NiB(010), with [1-12] along [001], in 77.4 Å² and 168 atoms; the film is strained by −0.7% and −4.7% in the plane and +2.1% along its normal", "values": {"work_of_separation_J_per_m2": 4.66, "shortest_distance_across_A": 2.15, "contact_potential_eV": -1.02}, "standard_errors": {}, "definitions": {"work_of_separation_J_per_m2": "The energy to part the interface into two relaxed slabs, with the film still strained.", "shortest_distance_across_A": "The shortest distance between an atom of the substrate and one of the film.", "contact_potential_eV": "The film's work function less the substrate's, on the bare faces that join."}, "search": ["the learned potential PET-MAD, with D3's dispersion, relaxed 30 placings of 3 pairs of endings, and has a work of separation of 5.00 J/m² for this one", "NiB ends, before relaxing and in one cell of its face, in Ni, B at 0.6 Å, B at 1.6 Å, Ni at 2.1 Å", "ZrW₂ ends, before relaxing and in one cell of its face, in W, Zr₂W₂ at 1.3 Å, W₂ at 2.7 Å (the cut goes through a plane of W₂, and leaves it partly filled, with W)"], "other_endings": ["in the same DFT with ZrW₂ ending in W₂, Zr₂W₂ at 1.3 Å, W₂ at 2.7 Å, which ranks 0.17 J/m² behind: contact potential −1.46 eV and work of separation 4.48 J/m², with a bare work function of 3.70 eV for ZrW₂ and W–B nearest across (its joined cell's furthest atom, of B, moved 2.11 Å; less sure, for a rearranged joined cell and the start of a reaction or of mixing)", "in the same DFT with ZrW₂ ending in Zr₂W₂, W₂ at 1.3 Å, Zr₂W₂ at 2.7 Å, which ranks 0.63 J/m² behind: contact potential −0.90 eV and work of separation 4.01 J/m², with a bare work function of 4.26 eV for ZrW₂ and W–B nearest across (its joined cell's furthest atom, of Ni, moved 0.24 Å)"], "bonding": "shortest distance across 2.15 Å (W–B, the film's atom first); contacts within 1.17 times their covalent radii and 0.7 Å of both atoms' shortest: W–B 12.9 per nm² at 2.15–2.59 Å, Zr–B 5.2 per nm² at 2.32–2.87 Å, W–Ni 23.2 per nm² at 2.49–3.21 Å, Zr–Ni 12.9 per nm² at 2.66–2.96 Å", "structure": {"cell_A": [[0.0, 8.877, 0.0], [-8.724, -2.959, 0.0], [0.0, 0.0, 38.4]], "symbols": "Ni B B Ni Ni B B Ni Ni B B Ni Ni B B Ni Ni B B Ni Ni B B Ni Ni B B Ni Ni B B Ni Ni B B Ni Ni B B Ni Ni B B Ni Ni B B Ni Ni B B Ni Ni B B Ni Ni B B Ni Ni B B Ni Ni B B Ni Ni B B Ni Ni B B Ni Ni B B Ni Ni B B Ni Ni B B Ni Ni B B Ni Ni B B Ni Ni B B Ni Ni B B Ni Ni B B Ni W Zr Zr W W W W Zr Zr W W W W Zr Zr W W W W Zr Zr W W W W Zr Zr W W W W Zr Zr W W W W Zr Zr W W W W Zr Zr W W W W Zr Zr W W W W Zr Zr W W W", "substrate_atoms": 108, "positions_from_the_learned_potential_A": [[-2.91, 0.74, 7.36], [-4.36, 2.22, 7.77], [-4.36, 0.74, 8.8], [-5.82, 2.22, 9.41], [-4.36, 0.74, 10.9], [-5.82, 2.22, 11.46], [-5.81, 0.74, 12.47], [-4.35, 2.22, 13.03], [-2.91, 0.72, 14.59], [-4.4, 2.23, 15.09], [-4.43, 0.78, 16.06], [-6.0, 2.25, 16.65], [-2.91, 3.7, 7.36], [-4.36, 5.18, 7.77], [-4.36, 3.7, 8.8], [-5.82, 5.18, 9.41], [-4.36, 3.7, 10.9], [-5.82, 5.18, 11.46], [-5.81, 3.7, 12.46], [-4.37, 5.16, 13.05], [-2.87, 3.76, 14.57], [-4.36, 5.16, 15.28], [-4.43, 3.61, 16.12], [-6.07, 5.12, 16.64], [-2.91, 6.66, 7.36], [-4.36, -0.74, 7.77], [-4.36, 6.66, 8.8], [-5.82, -0.74, 9.41], [-4.36, 6.66, 10.9], [-5.82, -0.74, 11.46], [-5.79, 6.66, 12.48], [-4.36, -0.73, 13.05], [-2.93, 6.61, 14.5], [-4.3, -0.79, 15.23], [-4.47, 6.64, 16.3], [-5.89, -0.62, 16.55], [-8.72, -2.22, 7.36], [-1.45, 2.22, 7.77], [-1.45, 0.74, 8.8], [-2.91, 2.22, 9.41], [-1.46, 0.74, 10.9], [-2.91, 2.22, 11.46], [-2.92, 0.74, 12.48], [-1.48, 2.22, 13.05], [-0.05, 0.79, 14.55], [-1.42, 2.29, 15.25], [-1.58, 0.69, 16.25], [-2.93, 2.23, 16.63], [-8.72, 0.74, 7.36], [-1.45, 5.18, 7.77], [-1.45, 3.7, 8.8], [-2.91, 5.18, 9.41], [-1.46, 3.7, 10.9], [-2.91, 5.18, 11.46], [-2.92, 3.7, 12.48], [-1.45, 5.17, 12.94], [-8.67, 0.66, 14.47], [-1.35, 5.17, 14.82], [-1.57, 5.73, 17.49], [-2.66, 7.53, 16.71], [-8.72, 3.7, 7.36], [-1.45, 8.14, 7.77], [-1.45, 6.66, 8.8], [-2.91, -0.74, 9.41], [-1.46, 6.66, 10.9], [-2.91, -0.74, 11.46], [-2.92, 6.66, 12.46], [-1.48, 8.16, 13.03], [-8.67, 3.75, 14.43], [-1.53, 8.09, 15.1], [-1.15, 6.4, 16.0], [-4.06, 0.23, 17.89], [-5.81, 6.66, 7.36], [-7.27, -0.74, 7.77], [-7.27, -2.22, 8.8], [-0.0, 2.22, 9.41], [-7.27, -2.22, 10.9], [0.0, 2.22, 11.46], [-0.01, 0.75, 12.47], [-7.24, -0.77, 13.03], [-5.77, 6.64, 14.57], [-7.31, -0.74, 15.13], [-7.24, -2.24, 16.11], [-1.09, 4.17, 16.44], [-5.81, 0.74, 7.36], [-7.27, 2.22, 7.77], [-7.27, 0.74, 8.8], [-0.0, 5.18, 9.41], [-7.27, 0.74, 10.9], [0.0, 5.18, 11.46], [-8.71, 0.72, 12.44], [-7.26, 2.21, 13.0], [-5.86, 0.78, 14.51], [-7.37, 2.19, 15.09], [-7.52, 0.82, 16.25], [-8.36, 3.04, 17.76], [-5.81, 3.7, 7.36], [-7.27, 5.18, 7.77], [-7.27, 3.7, 8.8], [-0.0, 8.14, 9.41], [-7.27, 3.7, 10.9], [0.0, 8.14, 11.46], [-8.72, 3.71, 12.42], [-7.25, 5.22, 13.0], [-5.84, 3.69, 14.52], [-7.29, 5.2, 15.03], [-7.39, 3.68, 16.06], [-0.06, 8.16, 16.53], [-8.24, -1.17, 31.04], [-6.68, 1.01, 29.83], [-5.57, 6.89, 29.82], [-1.75, 1.02, 29.95], [-8.27, 5.41, 30.01], [-8.26, 3.26, 28.64], [-8.27, -1.21, 28.53], [-6.65, 5.44, 27.2], [-1.18, 8.41, 27.21], [-6.07, -0.45, 27.19], [-8.27, 1.04, 27.19], [-8.28, -1.21, 25.83], [-8.27, 3.24, 25.82], [-6.64, 1.02, 24.45], [-1.18, 3.98, 24.45], [-1.73, 1.02, 24.45], [-8.27, 5.46, 24.45], [-8.27, 3.24, 23.08], [-8.28, -1.21, 23.07], [-2.3, 2.48, 21.7], [-1.15, 8.45, 21.74], [-6.13, -0.48, 21.67], [-8.28, 0.99, 21.68], [-8.29, -1.22, 20.2], [-8.23, 3.23, 20.36], [-6.72, 0.95, 18.91], [-1.24, 3.91, 19.1], [-1.76, 0.96, 18.81], [-8.13, 5.46, 18.93], [-8.64, -0.96, 17.09], [-3.87, 4.75, 31.04], [-2.31, 6.93, 29.83], [-1.21, 3.94, 29.82], [-6.11, 3.98, 29.95], [-3.91, 2.45, 30.01], [-3.9, 0.3, 28.64], [-3.91, 4.71, 28.53], [-2.29, 2.48, 27.2], [-5.55, 2.49, 27.21], [-1.71, 5.46, 27.19], [-3.91, 6.96, 27.19], [-3.92, 4.71, 25.83], [-3.91, 0.28, 25.82], [-2.28, 6.94, 24.45], [-5.54, 6.94, 24.45], [-6.09, 3.98, 24.45], [-3.91, 2.5, 24.45], [-3.92, 0.28, 23.09], [-3.93, 4.71, 23.08], [-6.64, 5.46, 21.66], [-5.56, 2.48, 21.68], [-1.72, 5.45, 21.75], [-3.93, 6.93, 21.73], [-3.91, 4.73, 20.32], [-3.92, 0.31, 20.4], [-2.21, 7.02, 19.29], [-5.5, 6.94, 18.89], [-6.06, 3.92, 18.91], [-3.97, 2.49, 18.96], [-3.6, 4.99, 17.55]], "relaxed_positions_A": [[-2.91, 0.74, 7.36], [-4.36, 2.22, 7.77], [-4.36, 0.74, 8.8], [-5.82, 2.22, 9.41], [-4.36, 0.74, 10.9], [-5.82, 2.22, 11.46], [-5.82, 0.73, 12.47], [-4.36, 2.22, 13.04], [-2.9, 0.74, 14.61], [-4.4, 2.23, 15.13], [-4.43, 0.78, 16.09], [-5.99, 2.24, 16.67], [-2.91, 3.7, 7.36], [-4.36, 5.18, 7.77], [-4.36, 3.7, 8.8], [-5.82, 5.18, 9.41], [-4.36, 3.7, 10.9], [-5.82, 5.18, 11.46], [-5.81, 3.7, 12.47], [-4.36, 5.17, 13.06], [-2.88, 3.73, 14.59], [-4.37, 5.15, 15.3], [-4.43, 3.6, 16.19], [-6.05, 5.13, 16.66], [-2.91, 6.66, 7.36], [-4.36, -0.74, 7.77], [-4.36, 6.66, 8.8], [-5.82, -0.74, 9.41], [-4.36, 6.66, 10.9], [-5.82, -0.74, 11.46], [-5.8, 6.66, 12.48], [-4.35, -0.73, 13.06], [-2.95, 6.6, 14.53], [-4.32, -0.77, 15.26], [-4.45, 6.65, 16.31], [-5.92, -0.63, 16.59], [-8.72, -2.22, 7.36], [-1.45, 2.22, 7.77], [-1.45, 0.74, 8.8], [-2.91, 2.22, 9.41], [-1.46, 0.74, 10.9], [-2.91, 2.22, 11.46], [-2.91, 0.74, 12.48], [-1.48, 2.21, 13.06], [-0.03, 0.8, 14.57], [-1.42, 2.27, 15.27], [-1.56, 0.69, 16.29], [-2.9, 2.22, 16.68], [-8.72, 0.74, 7.36], [-1.45, 5.18, 7.77], [-1.45, 3.7, 8.8], [-2.91, 5.18, 9.41], [-1.46, 3.7, 10.9], [-2.91, 5.18, 11.46], [-2.92, 3.69, 12.49], [-1.46, 5.17, 12.98], [-8.69, 0.67, 14.47], [-1.4, 5.17, 14.89], [-1.52, 5.72, 17.52], [-2.65, 7.61, 16.73], [-8.72, 3.7, 7.36], [-1.45, 8.14, 7.77], [-1.45, 6.66, 8.8], [-2.91, -0.74, 9.41], [-1.46, 6.66, 10.9], [-2.91, -0.74, 11.46], [-2.92, 6.66, 12.47], [-1.47, 8.16, 13.05], [-8.68, 3.74, 14.44], [-1.5, 8.09, 15.11], [-1.15, 6.42, 16.04], [-4.09, 0.23, 17.93], [-5.81, 6.66, 7.36], [-7.27, -0.74, 7.77], [-7.27, -2.22, 8.8], [-0.0, 2.22, 9.41], [-7.27, -2.22, 10.9], [0.0, 2.22, 11.46], [-0.01, 0.75, 12.47], [-7.25, -0.77, 13.04], [-5.77, 6.66, 14.57], [-7.31, -0.72, 15.14], [-7.22, -2.23, 16.11], [-1.05, 4.12, 16.47], [-5.81, 0.74, 7.36], [-7.27, 2.22, 7.77], [-7.27, 0.74, 8.8], [-0.0, 5.18, 9.41], [-7.27, 0.74, 10.9], [0.0, 5.18, 11.46], [-8.72, 0.72, 12.44], [-7.26, 2.21, 13.02], [-5.85, 0.77, 14.52], [-7.35, 2.17, 15.12], [-7.58, 0.84, 16.31], [-8.3, 3.0, 17.76], [-5.81, 3.7, 7.36], [-7.27, 5.18, 7.77], [-7.27, 3.7, 8.8], [-0.0, 8.14, 9.41], [-7.27, 3.7, 10.9], [0.0, 8.14, 11.46], [-8.72, 3.71, 12.43], [-7.25, 5.21, 13.02], [-5.82, 3.69, 14.54], [-7.27, 5.2, 15.05], [-7.37, 3.68, 16.05], [-0.03, 8.18, 16.55], [-8.24, -1.17, 31.12], [-6.68, 1.01, 29.91], [-5.58, 6.89, 29.9], [-1.76, 1.02, 30.03], [-8.28, 5.4, 30.09], [-8.27, 3.26, 28.72], [-8.28, -1.21, 28.61], [-6.66, 5.43, 27.28], [-1.19, 8.4, 27.29], [-6.08, -0.46, 27.27], [-8.27, 1.04, 27.28], [-8.29, -1.21, 25.91], [-8.28, 3.24, 25.9], [-6.65, 1.02, 24.53], [-1.19, 3.97, 24.53], [-1.74, 1.02, 24.53], [-8.28, 5.45, 24.53], [-8.27, 3.23, 23.16], [-8.28, -1.21, 23.13], [-2.3, 2.48, 21.76], [-1.16, 8.44, 21.79], [-6.13, -0.47, 21.73], [-8.28, 0.99, 21.74], [-8.28, -1.23, 20.28], [-8.25, 3.22, 20.4], [-6.7, 0.97, 18.95], [-1.22, 3.93, 19.15], [-1.76, 0.96, 18.86], [-8.19, 5.43, 18.97], [-8.6, -0.98, 17.19], [-3.88, 4.74, 31.12], [-2.32, 6.93, 29.91], [-1.22, 3.93, 29.9], [-6.12, 3.98, 30.03], [-3.92, 2.44, 30.09], [-3.91, 0.3, 28.72], [-3.91, 4.7, 28.61], [-2.29, 2.48, 27.28], [-5.55, 2.48, 27.29], [-1.72, 5.46, 27.27], [-3.91, 6.96, 27.28], [-3.92, 4.71, 25.91], [-3.92, 0.28, 25.9], [-2.29, 6.94, 24.53], [-5.55, 6.93, 24.53], [-6.1, 3.97, 24.53], [-3.92, 2.5, 24.53], [-3.94, 0.28, 23.17], [-3.93, 4.71, 23.15], [-6.64, 5.45, 21.71], [-5.57, 2.5, 21.71], [-1.73, 5.45, 21.81], [-3.93, 6.94, 21.78], [-3.92, 4.73, 20.36], [-3.94, 0.31, 20.44], [-2.25, 7.02, 19.3], [-5.54, 6.92, 18.95], [-6.07, 3.94, 18.93], [-3.95, 2.51, 18.97], [-3.57, 5.0, 17.58]], "largest_force_eV_per_A": 0.075}, "notes_on_the_results": {"warnings": ["The joined cell has rearranged, moving an atom of B in NiB by 2.5 Å, and another search could end elsewhere.", "The crystals have begun to react or mix, and the values include that. These atoms have lost at least half of their shortest bonds to their own crystal, and are bonded to the other: 2 B of NiB (from B to W) and 1 Ni of NiB (from B to W)."]}, "run_times": ["structure search with the learned potential PET-MAD and D3 (168 atoms): 445 s on 16 vCPUs (AMD EPYC).", "r²SCAN+rVV10 relaxation of a slab in our DFT code, 7 runs (60 to 168 atoms): 78 to 913 s each on 16 vCPUs (AMD EPYC, Intel Xeon).", "r²SCAN+rVV10 single point of a slab in our DFT code, 7 runs (60 to 168 atoms): 37 to 545 s each on 16 vCPUs (AMD EPYC, Intel Xeon)."]}